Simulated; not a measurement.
{"material": "amorphous Hf₀.₆Ta₀.₄O₂.₂ on InP", "family": "amorphous insulators on silicon, germanium and other cubic channels", "design": {"channel": "InP", "host": "Hf", "guest": "Ta", "share": 0.4, "nitrogen": 0}, "what": "one periodic stack of amorphous Hf₀.₆Ta₀.₄O₂.₂ and InP(001), with two interfaces", "formula": "Hf27In48Ta18O111P40", "method": "A stack is periodic, with two abrupt interfaces on InP(001), and has no native oxide, interlayer, hydrogen or fixed charge. Both of the channel's faces end in In. The insulator has just enough extra anions to take the electrons of the faces' cut bonds. The insulator was melted and quenched between the faces by the learned potential PET-MAD, with every mass set to 25 u, under restraints that keep the channel whole, its back bonds free of anions, the anions apart and the film unpolarised. Then r²SCAN relaxed it for up to about eight steps at one k-point, with the channel's inner planes held, and lined up the two sides by the potentials at their atoms. The insulator's edges are medians over 6 cells of the glass alone, which PET-MAD quenched and r²SCAN relaxed. They are from PBE0 with 1/ε∞ of exact exchange, in one snapshot of PET-MAD's zero-point and 300 K vibrations. The channel's edges are HSE06's at r²SCAN's lattice, with the valence edge raised as spin–orbit coupling raises r²SCAN's. The code is our DFT code, but for the channel's lattice and spin–orbit shift and the glass's ε∞, which are VASP's.", "check_against_measurements": {"summary": "This method failed its check, against internal photoemission from one group on 12 channels and photoemission from seven groups on silicon. Between channels, a change in the insulator's conduction edge over the channel's valence edge was 0.68 eV off (root mean square), where 0.5 was allowed and predicting no change gives 0.70. A change of insulator was 0.69 eV off for electrons, against 0.64, and 0.87 for holes, against 0.92. Without silica, both were about twice as far off as predicting no change. Against internal photoemission, the conduction edges of insulators other than silica lay 0.5 eV too low on silicon, on average, and 0.5 eV too high on germanium. Barriers for holes were 0.7 eV too high on average, and Al₂O₃'s and HfO₂'s on silicon 0.9 to 2.3 eV too high. Nine of the alloy channels weren't compared, SiGe among them. The channel's gap, which the barrier for electrons subtracts, is unchecked, as are the density, the permittivity and the bonds.", "properties": {}}, "caveats": ["The potential feels no long-range field, and it sets where the ions near the interface end up, and so the interface's dipole. Melting eight pairs again in r²SCAN moved their mean barriers by up to 0.7 eV, and the standard errors leave that out.", "A stack has a gap if r²SCAN gives it over 0.3 eV at its one k-point. The others are averaged in, and the mean is unsound if they are the majority.", "By our own rule, a cell is partly crystallised if its cations' strongest Bragg peak is over half a perfect crystal's. Glassy ones have 0.15 to 0.4 of it, and some lie between.", "The hybrid's gaps of these glasses can miss those of real films by about 2 eV either way. Silica's is 9.9 eV against a measured 8.9 (Afanas'ev and Stesmans, 2000)."], "this_stack": {"electron_barrier_ev": 2.204, "hole_barrier_ev": 2.377, "r2scan_gap_at_one_k_point_ev": 1.827}, "mean_of_all_stacks": {"electron_barrier_ev": 2.285, "hole_barrier_ev": 2.296, "percent_with_a_gap": 100.0}, "partly_crystallised": false, "strongest_bragg_peak_of_the_cations": 0.25, "mean_atom_of_the_channel_faces": {"bonds_to_insulator_anions": 2.375, "bonds_to_insulator_cations": 0.25, "bonds_along_the_face": 0.0, "share_with_under_four_bonds": 0.0}, "largest_force_left_ev_angstrom": 0.072, "quench_ps": 13.8, "structure_from_learned_potential": {"lattice_angstrom": [[11.81, 0.0, 0.0], [0.0, 11.81, 0.0], [0.0, 0.0, 33.662]], "sites_fractional": [["In", 0.0072, 0.0281, 0.4312], ["In", 0.2356, 0.2326, 0.4319], ["In", 0.0028, 0.5205, 0.4448], ["In", 0.25, 0.7323, 0.4381], ["In", 0.5463, 0.0264, 0.4401], ["In", 0.7748, 0.2389, 0.4455], ["In", 0.4703, 0.4624, 0.4468], ["In", 0.7996, 0.7758, 0.4363], ["P", 0.1182, 0.3822, 0.3976], ["P", 0.3866, 0.1177, 0.3971], ["P", 0.1316, 0.8779, 0.3971], ["P", 0.3776, 0.6033, 0.3966], ["P", 0.6273, 0.3659, 0.404], ["P", 0.8765, 0.1395, 0.3881], ["P", 0.6473, 0.8822, 0.3939], ["P", 0.882, 0.6217, 0.3926], ["In", 0.0066, 0.2606, 0.3488], ["In", 0.2554, 0.9977, 0.3517], ["In", 0.0057, 0.7541, 0.3511], ["In", 0.2471, 0.4959, 0.3509], ["In", 0.5036, 0.2528, 0.353], ["In", 0.7559, 0.0058, 0.3482], ["In", 0.5025, 0.753, 0.3564], ["In", 0.7439, 0.4965, 0.3534], ["P", 0.125, 0.125, 0.307], ["P", 0.375, 0.375, 0.307], ["P", 0.125, 0.625, 0.307], ["P", 0.375, 0.875, 0.307], ["P", 0.625, 0.125, 0.307], ["P", 0.875, 0.375, 0.307], ["P", 0.625, 0.625, 0.307], ["P", 0.875, 0.875, 0.307], ["In", 0.0, 0.0, 0.2631], ["In", 0.25, 0.25, 0.2631], ["In", 0.0, 0.5, 0.2631], ["In", 0.25, 0.75, 0.2631], ["In", 0.5, 0.0, 0.2631], ["In", 0.75, 0.25, 0.2631], ["In", 0.5, 0.5, 0.2631], ["In", 0.75, 0.75, 0.2631], ["P", 0.125, 0.375, 0.2193], ["P", 0.375, 0.125, 0.2193], ["P", 0.125, 0.875, 0.2193], ["P", 0.375, 0.625, 0.2193], ["P", 0.625, 0.375, 0.2193], ["P", 0.875, 0.125, 0.2193], ["P", 0.625, 0.875, 0.2193], ["P", 0.875, 0.625, 0.2193], ["In", 0.0, 0.25, 0.1754], ["In", 0.25, 0.0, 0.1754], ["In", 0.0, 0.75, 0.1754], ["In", 0.25, 0.5, 0.1754], ["In", 0.5, 0.25, 0.1754], ["In", 0.75, 0.0, 0.1754], ["In", 0.5, 0.75, 0.1754], ["In", 0.75, 0.5, 0.1754], ["P", 0.125, 0.125, 0.1316], ["P", 0.375, 0.375, 0.1316], ["P", 0.125, 0.625, 0.1316], ["P", 0.375, 0.875, 0.1316], ["P", 0.625, 0.125, 0.1316], ["P", 0.875, 0.375, 0.1316], ["P", 0.625, 0.625, 0.1316], ["P", 0.875, 0.875, 0.1316], ["In", 0.9989, 0.0006, 0.0882], ["In", 0.2485, 0.2542, 0.0876], ["In", 0.003, 0.5034, 0.0884], ["In", 0.2422, 0.7535, 0.0856], ["In", 0.5005, 0.0017, 0.0861], ["In", 0.7474, 0.2499, 0.0881], ["In", 0.497, 0.5022, 0.0855], ["In", 0.7453, 0.7525, 0.0884], ["P", 0.142, 0.3969, 0.0446], ["P", 0.3686, 0.1266, 0.0421], ["P", 0.0976, 0.8631, 0.0434], ["P", 0.3663, 0.624, 0.0409], ["P", 0.6224, 0.3681, 0.0428], ["P", 0.8754, 0.1292, 0.0438], ["P", 0.6295, 0.8761, 0.0415], ["P", 0.8648, 0.6183, 0.0464], ["In", 0.9999, 0.2755, 0.0116], ["In", 0.228, 0.9958, 0.0083], ["In", 0.9364, 0.7388, 0.9907], ["In", 0.2634, 0.5021, 0.9859], ["In", 0.4813, 0.2604, 0.9981], ["In", 0.7641, 0.9978, 0.9975], ["In", 0.476, 0.7718, 0.003], ["In", 0.7595, 0.4809, 0.9994], ["Hf", 0.7329, 0.6941, 0.523], ["O", 0.4538, 0.2503, 0.7174], ["Ta", 0.5567, 0.7374, 0.5951], ["Ta", 0.205, 0.8473, 0.8287], ["O", 0.3724, 0.7773, 0.8706], ["Hf", 0.306, 0.8755, 0.926], ["O", 0.4498, 0.4857, 0.5102], ["O", 0.1466, 0.0499, 0.5398], ["O", 0.1994, 0.8712, 0.5947], ["Hf", 0.3506, 0.6265, 0.5433], ["O", 0.9773, 0.5994, 0.8985], ["Hf", 0.6917, 0.4075, 0.7368], ["Hf", 0.9792, 0.4482, 0.9237], ["O", 0.0063, 0.0815, 0.9096], ["Hf", 0.5523, 0.271, 0.8267], ["O", 0.5601, 0.392, 0.7796], ["O", 0.5434, 0.6627, 0.6475], ["O", 0.1265, 0.1846, 0.9799], ["O", 0.288, 0.6923, 0.9328], ["O", 0.1064, 0.8261, 0.6627], ["O", 0.148, 0.4968, 0.8533], ["O", 0.71, 0.2927, 0.6935], ["O", 0.9934, 0.8626, 0.7271], ["Ta", 0.4995, 0.7929, 0.4792], ["O", 0.8622, 0.5885, 0.5496], ["Hf", 0.0191, 0.9151, 0.9235], ["O", 0.3623, 0.7069, 0.4906], ["O", 0.2677, 0.4738, 0.5543], ["Hf", 0.0371, 0.1716, 0.5192], ["O", 0.3496, 0.3313, 0.4651], ["Ta", 0.471, 0.5187, 0.6406], ["O", 0.6837, 0.0999, 0.472], ["O", 0.376, 0.5076, 0.9011], ["O", 0.286, 0.7772, 0.7873], ["O", 0.192, 0.2249, 0.8314], ["Ta", 0.128, 0.1707, 0.9246], ["O", 0.9088, 0.3966, 0.9761], ["O", 0.8977, 0.1591, 0.4836], ["Hf", 0.3371, 0.3444, 0.5238], ["O", 0.6109, 0.8967, 0.6856], ["Hf", 0.2393, 0.3842, 0.8206], ["O", 0.3977, 0.3659, 0.6507], ["O", 0.8523, 0.0417, 0.7736], ["O", 0.0416, 0.583, 0.5854], ["O", 0.3731, 0.0164, 0.7165], ["O", 0.1255, 0.702, 0.8394], ["Ta", 0.6438, 0.9888, 0.6436], ["O", 0.4342, 0.9786, 0.9219], ["Hf", 0.4179, 0.4072, 0.7445], ["Ta", 0.8404, 0.4303, 0.526], ["Ta", 0.684, 0.0151, 0.7753], ["O", 0.4427, 0.7135, 0.7364], ["Hf", 0.8089, 0.006, 0.5041], ["O", 0.1751, 0.2864, 0.5316], ["O", 0.3352, 0.5235, 0.7877], ["O", 0.1141, 0.141, 0.464], ["O", 0.514, 0.2407, 0.9373], ["O", 0.8714, 0.6908, 0.4864], ["O", 0.4919, 0.5507, 0.5843], ["O", 0.6417, 0.7186, 0.4684], ["O", 0.0173, 0.4932, 0.509], ["O", 0.0993, 0.4414, 0.7011], ["O", 0.6389, 0.1335, 0.8063], ["O", 0.2854, 0.9841, 0.8447], ["Hf", 0.0987, 0.4258, 0.5647], ["Hf", 0.0171, 0.0217, 0.7579], ["Hf", 0.5097, 0.407, 0.9176], ["O", 0.1214, 0.6477, 0.7587], ["Ta", 0.3247, 0.14, 0.845], ["O", 0.0585, 0.7578, 0.9474], ["O", 0.556, 0.9328, 0.7612], ["O", 0.1671, 0.1122, 0.746], ["O", 0.2379, 0.7104, 0.7004], ["O", 0.3894, 0.3181, 0.8384], ["Hf", 0.5554, 0.2853, 0.6658], ["O", 0.8425, 0.3939, 0.4722], ["O", 0.5695, 0.1289, 0.644], ["O", 0.8557, 0.5051, 0.635], ["O", 0.1588, 0.8457, 0.8889], ["Hf", 0.585, 0.416, 0.5569], ["O", 0.6403, 0.0772, 0.9678], ["Hf", 0.2321, 0.4114, 0.6636], ["O", 0.6392, 0.4779, 0.9493], ["O", 0.7755, 0.2901, 0.767], ["O", 0.0663, 0.3095, 0.9097], ["O", 0.893, 0.9031, 0.9674], ["O", 0.3383, 0.8694, 0.9851], ["O", 0.733, 0.8921, 0.8128], ["Hf", 0.947, 0.9321, 0.661], ["Ta", 0.4321, 0.6589, 0.9014], ["O", 0.0244, 0.0087, 0.6183], ["O", 0.2286, 0.2598, 0.6951], ["O", 0.512, 0.941, 0.4945], ["O", 0.8184, 0.4561, 0.897], ["O", 0.1959, 0.6798, 0.5399], ["O", 0.9605, 0.3219, 0.5491], ["Ta", 0.7286, 0.5756, 0.9106], ["O", 0.886, 0.7898, 0.6384], ["O", 0.8163, 0.5076, 0.7252], ["Hf", 0.0991, 0.2976, 0.7374], ["Hf", 0.5587, 0.0809, 0.9166], ["O", 0.9431, 0.0634, 0.7033], ["O", 0.3783, 0.135, 0.7885], ["O", 0.4271, 0.8259, 0.4317], ["Ta", 0.7664, 0.8696, 0.8657], ["O", 0.6834, 0.9781, 0.8919], ["Hf", 0.4652, 0.8723, 0.7141], ["O", 0.4729, 0.2926, 0.551], ["O", 0.9822, 0.1953, 0.7646], ["O", 0.7382, 0.7231, 0.8834], ["Ta", 0.0635, 0.57, 0.8077], ["Ta", 0.3059, 0.6477, 0.7498], ["O", 0.6848, 0.5165, 0.5205], ["Hf", 0.9286, 0.4666, 0.6851], ["O", 0.3837, 0.8514, 0.6616], ["O", 0.5433, 0.7234, 0.5373], ["O", 0.4014, 0.4019, 0.9709], ["O", 0.7953, 0.0065, 0.6422], ["O", 0.918, 0.5823, 0.8114], ["O", 0.5896, 0.4005, 0.6213], ["O", 0.7365, 0.335, 0.5524], ["O", 0.3164, 0.5689, 0.6379], ["O", 0.7445, 0.8654, 0.526], ["O", 0.8835, 0.9255, 0.4598], ["Ta", 0.0756, 0.7355, 0.7084], ["Ta", 0.8406, 0.1864, 0.7303], ["O", 0.1329, 0.3786, 0.6194], ["O", 0.3254, 0.5131, 0.7123], ["Ta", 0.3223, 0.1527, 0.7357], ["O", 0.1767, 0.986, 0.9463], ["O", 0.4838, 0.1376, 0.8621], ["O", 0.3864, 0.7385, 0.5896], ["O", 0.9353, 0.0388, 0.5434], ["O", 0.9891, 0.6302, 0.6838], ["O", 0.9945, 0.8089, 0.5534], ["O", 0.1039, 0.662, 0.4651], ["O", 0.5468, 0.4521, 0.7], ["O", 0.7057, 0.089, 0.7244], ["O", 0.7109, 0.6896, 0.588], ["Hf", 0.2684, 0.7695, 0.6353], ["Hf", 0.8901, 0.6458, 0.6075], ["Ta", 0.0738, 0.942, 0.571], ["O", 0.0943, 0.4181, 0.7835], ["O", 0.9186, 0.8867, 0.8764], ["O", 0.5879, 0.8933, 0.6027], ["O", 0.5072, 0.726, 0.944], ["O", 0.5742, 0.5743, 0.8875], ["O", 0.9401, 0.2989, 0.7026], ["O", 0.1296, 0.5217, 0.9455], ["Hf", 0.0353, 0.6669, 0.5227], ["O", 0.0945, 0.9236, 0.8014], ["Hf", 0.1301, 0.6573, 0.9028], ["O", 0.2719, 0.1619, 0.9006], ["O", 0.278, 0.3181, 0.763], ["O", 0.8002, 0.6265, 0.958], ["O", 0.6063, 0.3431, 0.873]]}, "structure_after_r2scan": {"lattice_angstrom": [[11.81, 0.0, 0.0], [0.0, 11.81, 0.0], [0.0, 0.0, 33.662]], "sites_fractional": [["In", 0.0077, 0.0296, 0.4327], ["In", 0.239, 0.2296, 0.4334], ["In", 0.004, 0.5159, 0.4406], ["In", 0.2528, 0.7421, 0.4389], ["In", 0.55, 0.0294, 0.4418], ["In", 0.7772, 0.2399, 0.4468], ["In", 0.4651, 0.4664, 0.4401], ["In", 0.7887, 0.7789, 0.4366], ["P", 0.1218, 0.3782, 0.3974], ["P", 0.3881, 0.1146, 0.3972], ["P", 0.1308, 0.8806, 0.3973], ["P", 0.3722, 0.6119, 0.3947], ["P", 0.6287, 0.3664, 0.4032], ["P", 0.8766, 0.1397, 0.3889], ["P", 0.6433, 0.8859, 0.3939], ["P", 0.8772, 0.6245, 0.3929], ["In", 0.0058, 0.2592, 0.3489], ["In", 0.2555, 0.9982, 0.3516], ["In", 0.0052, 0.7539, 0.3518], ["In", 0.2468, 0.4962, 0.3502], ["In", 0.5035, 0.2521, 0.3533], ["In", 0.7569, 0.0065, 0.3485], ["In", 0.503, 0.7541, 0.3556], ["In", 0.744, 0.4958, 0.3532], ["P", 0.125, 0.125, 0.307], ["P", 0.375, 0.375, 0.307], ["P", 0.125, 0.625, 0.307], ["P", 0.375, 0.875, 0.307], ["P", 0.625, 0.125, 0.307], ["P", 0.875, 0.375, 0.307], ["P", 0.625, 0.625, 0.307], ["P", 0.875, 0.875, 0.307], ["In", 0.0, 0.0, 0.2631], ["In", 0.25, 0.25, 0.2631], ["In", 0.0, 0.5, 0.2631], ["In", 0.25, 0.75, 0.2631], ["In", 0.5, 0.0, 0.2631], ["In", 0.75, 0.25, 0.2631], ["In", 0.5, 0.5, 0.2631], ["In", 0.75, 0.75, 0.2631], ["P", 0.125, 0.375, 0.2193], ["P", 0.375, 0.125, 0.2193], ["P", 0.125, 0.875, 0.2193], ["P", 0.375, 0.625, 0.2193], ["P", 0.625, 0.375, 0.2193], ["P", 0.875, 0.125, 0.2193], ["P", 0.625, 0.875, 0.2193], ["P", 0.875, 0.625, 0.2193], ["In", 0.0, 0.25, 0.1754], ["In", 0.25, 0.0, 0.1754], ["In", 0.0, 0.75, 0.1754], ["In", 0.25, 0.5, 0.1754], ["In", 0.5, 0.25, 0.1754], ["In", 0.75, 0.0, 0.1754], ["In", 0.5, 0.75, 0.1754], ["In", 0.75, 0.5, 0.1754], ["P", 0.125, 0.125, 0.1316], ["P", 0.375, 0.375, 0.1316], ["P", 0.125, 0.625, 0.1316], ["P", 0.375, 0.875, 0.1316], ["P", 0.625, 0.125, 0.1316], ["P", 0.875, 0.375, 0.1316], ["P", 0.625, 0.625, 0.1316], ["P", 0.875, 0.875, 0.1316], ["In", 0.9936, 0.0058, 0.0894], ["In", 0.2473, 0.2552, 0.087], ["In", 0.0021, 0.503, 0.0876], ["In", 0.2496, 0.7472, 0.0864], ["In", 0.5013, 0.9991, 0.0863], ["In", 0.7457, 0.2517, 0.0882], ["In", 0.4967, 0.5014, 0.0855], ["In", 0.7472, 0.7489, 0.0879], ["P", 0.1403, 0.3962, 0.0425], ["P", 0.3674, 0.1227, 0.0426], ["P", 0.1062, 0.8694, 0.0478], ["P", 0.3641, 0.6165, 0.0393], ["P", 0.6186, 0.3662, 0.0419], ["P", 0.8696, 0.128, 0.0435], ["P", 0.6251, 0.8703, 0.0409], ["P", 0.8632, 0.6146, 0.0441], ["In", 0.9969, 0.272, 0.0111], ["In", 0.2239, 1.0, 0.0067], ["In", 0.9673, 0.7581, 0.0039], ["In", 0.2581, 0.5009, 0.9816], ["In", 0.4773, 0.2551, 0.998], ["In", 0.7591, 0.9924, 0.9984], ["In", 0.4718, 0.766, 0.0011], ["In", 0.7514, 0.4749, 0.9966], ["Hf", 0.727, 0.701, 0.5265], ["O", 0.435, 0.2276, 0.7184], ["Ta", 0.5471, 0.7183, 0.5987], ["Ta", 0.1915, 0.8234, 0.8298], ["O", 0.3458, 0.7507, 0.8683], ["Hf", 0.2922, 0.8561, 0.9282], ["O", 0.4157, 0.5075, 0.5002], ["O", 0.1613, 0.0799, 0.5487], ["O", 0.2006, 0.8675, 0.5965], ["Hf", 0.3428, 0.6169, 0.5424], ["O", 0.9601, 0.589, 0.8994], ["Hf", 0.6733, 0.3871, 0.7387], ["Hf", 0.9666, 0.4324, 0.9215], ["O", 0.0012, 0.0639, 0.9061], ["Hf", 0.5343, 0.2486, 0.8264], ["O", 0.54, 0.3691, 0.7801], ["O", 0.5334, 0.6426, 0.6504], ["O", 0.1169, 0.1627, 0.9817], ["O", 0.2732, 0.6725, 0.9352], ["O", 0.0927, 0.8064, 0.6623], ["O", 0.1161, 0.463, 0.8524], ["O", 0.6904, 0.2698, 0.6963], ["O", 0.9809, 0.8429, 0.7273], ["Ta", 0.4899, 0.8003, 0.4851], ["O", 0.8745, 0.6047, 0.5509], ["Hf", 0.0041, 0.9018, 0.9238], ["O", 0.3382, 0.7354, 0.4979], ["O", 0.2946, 0.4578, 0.5616], ["Hf", 0.0467, 0.1867, 0.5198], ["O", 0.3652, 0.326, 0.4603], ["Ta", 0.4636, 0.4982, 0.6409], ["O", 0.6899, 0.0993, 0.473], ["O", 0.3524, 0.4893, 0.9016], ["O", 0.268, 0.7569, 0.7864], ["O", 0.1728, 0.1987, 0.8318], ["Ta", 0.1188, 0.1512, 0.9257], ["O", 0.8999, 0.3866, 0.9745], ["O", 0.9033, 0.1658, 0.4848], ["Hf", 0.3512, 0.3522, 0.5194], ["O", 0.5974, 0.8703, 0.689], ["Hf", 0.2163, 0.3569, 0.8206], ["O", 0.388, 0.3455, 0.6502], ["O", 0.8384, 0.0274, 0.7746], ["O", 0.0398, 0.5681, 0.599], ["O", 0.3589, 0.9923, 0.7181], ["O", 0.1122, 0.6772, 0.8399], ["Ta", 0.6307, 0.9683, 0.6483], ["O", 0.4201, 0.9586, 0.9221], ["Hf", 0.3971, 0.385, 0.7456], ["Ta", 0.8502, 0.4376, 0.5249], ["Ta", 0.6698, 0.9921, 0.7763], ["O", 0.424, 0.6873, 0.7369], ["Hf", 0.8173, 0.0095, 0.5058], ["O", 0.1835, 0.3075, 0.5204], ["O", 0.3142, 0.5014, 0.7882], ["O", 0.1194, 0.1358, 0.4654], ["O", 0.4962, 0.2204, 0.937], ["O", 0.8601, 0.6955, 0.4863], ["O", 0.499, 0.5368, 0.5856], ["O", 0.634, 0.7284, 0.4724], ["O", 0.0069, 0.5013, 0.5045], ["O", 0.0791, 0.4178, 0.6959], ["O", 0.6236, 0.1119, 0.8062], ["O", 0.2708, 0.962, 0.8459], ["Hf", 0.1167, 0.4483, 0.5622], ["Hf", 0.002, 0.0011, 0.7589], ["Hf", 0.4894, 0.3854, 0.9159], ["O", 0.1019, 0.6281, 0.758], ["Ta", 0.3086, 0.117, 0.846], ["O", 0.0518, 0.7484, 0.9503], ["O", 0.5406, 0.9092, 0.764], ["O", 0.1497, 0.0872, 0.7443], ["O", 0.2189, 0.6878, 0.7001], ["O", 0.3699, 0.2963, 0.838], ["Hf", 0.5372, 0.2608, 0.6685], ["O", 0.8362, 0.3975, 0.4721], ["O", 0.5521, 0.1062, 0.6466], ["O", 0.8306, 0.4821, 0.6346], ["O", 0.1423, 0.8269, 0.8895], ["Hf", 0.6124, 0.4014, 0.5647], ["O", 0.6379, 0.0599, 0.9641], ["Hf", 0.2205, 0.3903, 0.6611], ["O", 0.6219, 0.4474, 0.9458], ["O", 0.7604, 0.2699, 0.7683], ["O", 0.056, 0.29, 0.9128], ["O", 0.8959, 0.9017, 0.9715], ["O", 0.3258, 0.8583, 0.9865], ["O", 0.7273, 0.8685, 0.8112], ["Hf", 0.9382, 0.9194, 0.6597], ["Ta", 0.4127, 0.639, 0.9004], ["O", 0.0164, 0.9968, 0.6178], ["O", 0.2133, 0.2393, 0.694], ["O", 0.5096, 0.9497, 0.4963], ["O", 0.808, 0.4357, 0.895], ["O", 0.1735, 0.6169, 0.5389], ["O", 0.9765, 0.3359, 0.5473], ["Ta", 0.709, 0.5505, 0.908], ["O", 0.8789, 0.7793, 0.6359], ["O", 0.7956, 0.4868, 0.7246], ["Hf", 0.0836, 0.2793, 0.7346], ["Hf", 0.5445, 0.0606, 0.9161], ["O", 0.93, 0.0436, 0.704], ["O", 0.3596, 0.1122, 0.789], ["O", 0.4261, 0.824, 0.4356], ["Ta", 0.7484, 0.8436, 0.8649], ["O", 0.6593, 0.9505, 0.8891], ["Hf", 0.4515, 0.8476, 0.7171], ["O", 0.4982, 0.3041, 0.5421], ["O", 0.9701, 0.1775, 0.7639], ["O", 0.7165, 0.6949, 0.8782], ["Ta", 0.0453, 0.5479, 0.8077], ["Ta", 0.2852, 0.6244, 0.7499], ["O", 0.6925, 0.5157, 0.527], ["Hf", 0.9062, 0.4459, 0.6842], ["O", 0.3724, 0.8296, 0.664], ["O", 0.5348, 0.7202, 0.5398], ["O", 0.3904, 0.3895, 0.9702], ["O", 0.7818, 0.9879, 0.6437], ["O", 0.8999, 0.5599, 0.8101], ["O", 0.5848, 0.3753, 0.6248], ["O", 0.7597, 0.3287, 0.5532], ["O", 0.3114, 0.5488, 0.64], ["O", 0.7516, 0.8693, 0.5296], ["O", 0.8825, 0.9269, 0.4605], ["Ta", 0.0563, 0.7143, 0.7076], ["Ta", 0.8252, 0.1668, 0.7319], ["O", 0.144, 0.3621, 0.6122], ["O", 0.302, 0.4882, 0.7136], ["Ta", 0.3046, 0.1284, 0.7364], ["O", 0.1674, 0.9722, 0.9458], ["O", 0.4682, 0.1165, 0.8618], ["O", 0.3737, 0.7169, 0.5915], ["O", 0.9513, 0.0429, 0.5419], ["O", 0.9631, 0.6125, 0.6821], ["O", 0.0411, 0.832, 0.537], ["O", 0.097, 0.6693, 0.4602], ["O", 0.528, 0.4309, 0.7019], ["O", 0.692, 0.0627, 0.7246], ["O", 0.7005, 0.678, 0.5899], ["Hf", 0.2561, 0.7544, 0.6365], ["Hf", 0.8876, 0.626, 0.6122], ["Ta", 0.0886, 0.9552, 0.5702], ["O", 0.0788, 0.4001, 0.7803], ["O", 0.8976, 0.8637, 0.8798], ["O", 0.5749, 0.8754, 0.6071], ["O", 0.4866, 0.7188, 0.9409], ["O", 0.5501, 0.5526, 0.886], ["O", 0.9196, 0.2779, 0.702], ["O", 0.1166, 0.5067, 0.9438], ["Hf", 0.0228, 0.6798, 0.5135], ["O", 0.0815, 0.9016, 0.8022], ["Hf", 0.1105, 0.6464, 0.9052], ["O", 0.2621, 0.1477, 0.9013], ["O", 0.2581, 0.2928, 0.7631], ["O", 0.7651, 0.6087, 0.9548], ["O", 0.5902, 0.3222, 0.8715]]}, "definitions": "The barrier for holes is the channel's valence edge less the insulator's, and that for electrons is the insulator's conduction edge less the channel's. By our own rule, the glass's valence edge passes over one filled level for every 20 anions, which in oxides usually puts it 0.2 to 0.7 eV under the highest, and with nitrogen can put it further. Its conduction edge passes over up to as many empty levels that are spread over fewer than ten atoms.", "run_times": ["r²SCAN and HSE06 on the channel's crystal in our DFT code (8 atoms): 28 s on 16 vCPUs (AMD EPYC).", "melt, quench and vibrations of the glass with PET-MAD, 6 runs (96 atoms): 2,324 to 2,488 s each on 4 vCPUs (AMD EPYC).", "r²SCAN relaxation of the glass in our DFT code, 6 runs (96 atoms): 133 to 468 s each on 16 vCPUs (AMD EPYC, Intel Xeon).", "levels of the glass in our DFT code, once with HSE06 and twice with dielectric-dependent PBE0, 6 runs (96 atoms): 323 to 641 s each on 16 vCPUs (AMD EPYC, Intel Xeon).", "melt and quench of the insulator on the channel with PET-MAD, 10 runs (244 atoms): 1,042 to 1,376 s each on 16 vCPUs (AMD EPYC).", "r²SCAN relaxation of the stack in our DFT code, 10 runs (244 atoms): 355 to 905 s each on 16 vCPUs (AMD EPYC, Intel Xeon)."]}